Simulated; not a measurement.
{"formula": "TaRuAs", "space_group": "F-43m", "property": "elastic stiffness", "method": {"name": "r²SCAN, from the stresses under strains of about 1% with the atoms relaxed, at 0 K", "program": "dft", "known_error": "In our tests of r²SCAN on semiconductors and insulators without moments, the bulk modulus was typically 6% from the measured one (167 crystals), and the shear modulus 4%, mostly too high (57)."}, "notes": ["The constants are the independent ones, in Voigt's notation.", "The first three moduli are a polycrystal's, as Hill's means of Reuss's and Voigt's bounds, and they give the sound speeds and the Debye temperature. The hydrostatic bulk modulus is a single crystal's, in the limit of zero pressure. The minimum conductivity is Cahill's estimate of what vibrations alone would carry in the same solid fully disordered, at high temperature, and isn't the crystal's.", "An elastically stable crystal can still have unstable vibrations.", "The values leave out spin–orbit coupling."], "values": {"bulk_modulus_GPa": 207, "shear_modulus_GPa": 73.1, "young_modulus_GPa": 196, "poisson_ratio": 0.34, "elastically_stable": true, "elastic_constants_GPa": {"C11": 284, "C12": 168, "C44": 85.8}, "density_g_per_cm3": 11.3, "hydrostatic_bulk_modulus_GPa": 207, "bulk_modulus_bounds_GPa": [207, 207], "shear_modulus_bounds_GPa": [71.7, 74.5], "universal_anisotropy_index": 0.2, "bulk_over_shear_modulus": 2.83, "young_moduli_along_x_y_z_GPa": [158, 158, 158], "linear_compressibilities_along_x_y_z_per_TPa": [1.61, 1.61, 1.61], "longitudinal_sound_speed_km_per_s": 5.18, "transverse_sound_speed_km_per_s": 2.54, "mean_sound_speed_km_per_s": 2.85, "debye_temperature_K": 327, "minimum_lattice_thermal_conductivity_W_per_m_K": 0.85}, "structure": {"cell": {"a": 5.934}, "sites": [["Ta", "4a", 0, 0, 0], ["Ru", "4c", 0.25, 0.25, 0.25], ["As", "4b", 0.5, 0.5, 0.5]], "relaxed_in": "r²SCAN", "starting_structure": "a calculated one from the Alexandria database"}, "ground_state": {"method": "r²SCAN", "program": "dft", "energy_above_hull_meV_per_atom": 0, "magnetic_order": "none"}, "notes_on_the_results": {"notes": ["The remaining notes are on the crystal's structure and ground state.", "At its size, the gap in r²SCAN is typically 20 to 40% too narrow, by our tests, and can be under half the real one."]}, "run_times": {"this_property": ["r²SCAN relaxation in a fixed cell for the elastic constants, 2 runs (3 atoms, 1,024 k-points, 4 steps): 25 to 26 s each on 4 vCPUs (AMD EPYC)."]}}